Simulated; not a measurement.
{"formula": "SnP4O12", "space_group": "C2/c", "property": "relaxed structure and formation energy", "method": {"name": "r²SCAN", "program": "dft", "known_error": "On oxides and halides in our tests, it missed measured formation enthalpies by 0.07 eV per atom and volumes by 1% on average. Its competing phases and elements may have used any of our builds. Put on one zero, their energies agreed within 0.13 meV per atom in nine of ten, but about one magnetic run in fifty ended in another state."}, "notes": ["A learned potential took the relaxation's first steps, and DFT finished it. No distortion of lower symmetry was looked for, except any that an order of spins or orbitals brings, so the crystal may be unstable against one.", "The values with spin–orbit coupling rest on a further run, with no atom moved. All the others leave it out.", "The hull is built from a list of measured and predicted phases of these elements, in the same method. Most of those were relaxed by a learned potential and then loosely by DFT, which in a few left the potential's cell as it was.", "A label such as P1 counts that element's sites, in the structure's order.", "The formation energy is relative to grey Sn, black P (measured enthalpies usually start from red P or else from white P, which lies higher) and O₂ molecules.", "The relaxed crystal is itself among the listed phases, one from the Materials Project.", "The gap in r²SCAN is typically 20 to 30% too narrow, by our tests."], "values": {"formation_energy_eV_per_atom": -2.168, "energy_above_hull_meV_per_atom": 20, "cohesive_energy_eV_per_atom": 5.16, "band_gap_eV": 4.56, "gap_is_direct": true, "least_direct_gap_eV": 4.56, "density_g_per_cm3": 3.27, "volume_Å3_per_atom": 12.97, "magnetic_order": "none", "formation_energy_with_spin_orbit_eV_per_atom": -2.167, "band_gap_with_spin_orbit_eV": 4.57, "least_direct_gap_with_spin_orbit_eV": 4.57, "dimensions_of_bonding": 3, "is_polar": false, "nearest_neighbours_Å": {"P–O": 1.45, "Sn–O": 2.0}, "neighbours": {"Sn": "6 O (2 at 2.00, 2 at 2.03 and 2 at 2.05 Å) [SnO₆ octahedron]", "P1 and P2": "4 O at 1.45 to 1.62 Å", "O1, O2 and O5": "1 P at 1.49 to 1.51 Å and 1 Sn at 2.00 to 2.05 Å (P–O–Sn 140 to 160°)", "O3 and O4": "2 P at 1.57 to 1.62 Å (135 to 141° apart)", "O6": "1 P at 1.45 Å"}, "lowest_mixture_of_other_formulas": [{"formula": "SnP2O7", "space_group": "P-1", "share_of_atoms": 0.588, "formation_energy_eV_per_atom": -2.238, "structure_is_from": "the Materials Project"}, {"formula": "P2O5", "space_group": "Pnma", "share_of_atoms": 0.412, "formation_energy_eV_per_atom": -2.118, "structure_is_from": "the Materials Project"}], "energy_above_that_mixture_meV_per_atom": 20}, "structure": {"cell": {"a": 12.106, "b": 8.291, "c": 10.261, "beta": 121.09}, "sites": [["Sn", "4e", 0, 0.055, 0.25], ["P", "8f", 0.002, 0.2635, 0.9736], ["P", "8f", 0.206, 0.4884, 0.1841], ["O", "8f", 0.0229, 0.2315, 0.3999], ["O", "8f", 0.0277, 0.1214, 0.904], ["O", "8f", 0.1086, 0.3655, 0.657], ["O", "8f", 0.1225, 0.3794, 0.0336], ["O", "8f", 0.1914, 0.0582, 0.3416], ["O", "8f", 0.2412, 0.408, 0.3263]], "relaxed_in": "r²SCAN", "before_relaxation": {"source": "a calculated one from the Alexandria database", "space_group": "C2/c", "cell": {"a": 12.229, "b": 8.45, "c": 10.455, "beta": 120.62}, "sites": [["Sn", "4e", 0, 0.0483, 0.25], ["P", "8f", 0.0022, 0.2621, 0.9768], ["P", "8f", 0.2038, 0.4888, 0.1806], ["O", "8f", 0.0202, 0.2245, 0.397], ["O", "8f", 0.0281, 0.1251, 0.9042], ["O", "8f", 0.1104, 0.3611, 0.6492], ["O", "8f", 0.1201, 0.3795, 0.0333], ["O", "8f", 0.1917, 0.051, 0.345], ["O", "8f", 0.2346, 0.4144, 0.3215]]}}, "notes_on_the_results": {"notes": ["Through its 6 O, Sn shares corners with 6 P. Through its 4 O, P1 shares corners with 2 Sn and 2 P (P–O–P 135 to 141°). Through its 4 O, P2 shares corners with 1 Sn and 2 P (P–O–P 135 to 141°).", "Only estimates put some other structures of this formula higher, so one may still be lower. They rest partly on a stored DFT result in the DFT code's r²SCAN+rVV10, shifted by a fit to the scale of the DFT code's r²SCAN, and partly on structures that a learned potential relaxed, and DFT didn't. Of those with another symmetry than this one, the nearest is in space group Pbcn, and is estimated to lie about 5 meV per atom higher.", "No moments survive from a start with parallel spins.", "The band gap is direct, at Γ. The valence bands are as high at a point near k = (0.17, 0, −0.33), to within 0.01 eV. Here k is in the reciprocal axes of the conventional cell."]}, "run_times": {"relaxation_and_ground_state": ["The learned potential PET-MAD, first guess at the structure, which DFT may not use (34 atoms): 18 s on 4 vCPUs (AMD EPYC).", "r²SCAN single point, 2 runs (34 atoms): 10 s (3×3×3 k-mesh, spin-polarised) and 13 s (100 k-points) on 16 vCPUs (AMD EPYC).", "r²SCAN single point (34 atoms, 16 k-points): 12 s on 4 vCPUs (AMD EPYC).", "r²SCAN relaxation (34 atoms, 3×3×3 k-mesh, 7 steps): 14 s on 16 vCPUs (AMD EPYC).", "r²SCAN single point with band energies, 2 runs (34 atoms, 18 k-points): 11 s (bands at 30 k-points) and 14 s (bands at 42 k-points) on 16 vCPUs (AMD EPYC).", "r²SCAN+SOC single point with band energies (34 atoms, 16 k-points, bands at 10 k-points): 20 s on 16 vCPUs (AMD EPYC).", "Together these used 24 vCPU-minutes."]}}